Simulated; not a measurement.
{"formula": "BaCaBiH", "space_group": "P4/nmm", "property": "effective masses", "method": {"name": "r²SCAN+rVV10 without spin–orbit coupling or phonons, as the bare bands' conductivity masses, averaged over each edge's carriers at 300 K", "program": "The DFT code and BoltzTraP2 26.3.1", "known_error": "Without spin–orbit coupling, masses in compounds of Tl, Pb, Bi, Po or At can be far off, and in our tests on two lead chalcogenides were about four times the measured ones or more."}, "notes": ["A carrier's mass is the harmonic mean over directions.", "The distance to the next band is the least at one k-point, among the states within 0.1 eV of the edge.", "Spin–orbit coupling on its heavy atoms can change the masses markedly.", "Spin–orbit coupling splits a degenerate valence top, and can make the holes' density-of-states mass lighter.", "The remaining notes are on the crystal's structure and ground state.", "Without spin–orbit coupling, the gap in r²SCAN+rVV10 of a compound of Pb, Bi or Po can be far wider than the real one, as it is in PbTe and Bi₂Te₃.", "With spin–orbit coupling a gap in r²SCAN+rVV10 is usually too narrow, so it needn't be nearer the real one than the gap without."], "values": {"electron_mass_mₑ": 0.57, "electron_masses_by_direction_mₑ": {"in the ab plane": 0.66, "along c": 0.44}, "electron_density_of_states_mass_mₑ": 0.98, "effective_density_of_conduction_states_at_300_K_per_cm3": 2.4e+19, "conduction_bottom_at": "M", "distance_to_the_next_conduction_band_eV": 0.0, "hole_mass_mₑ": 1.3, "hole_masses_by_direction_mₑ": {"in the ab plane": 1.0, "along c": 3.0}, "hole_density_of_states_mass_mₑ": 4.3, "effective_density_of_valence_states_at_300_K_per_cm3": 2.3e+20, "valence_top_at": "Γ", "distance_to_the_next_valence_band_eV": 0.0}, "structure": {"origin_choice": 2, "cell": {"a": 5.023, "c": 9.494}, "sites": [["Ba", "2c", 0.25, 0.25, 0.387], ["Ca", "2a", 0.75, 0.25, 0], ["Bi", "2c", 0.25, 0.25, 0.7946], ["H", "2b", 0.75, 0.25, 0.5]], "relaxed_in": "r²SCAN+rVV10", "starting_structure": "a calculated one from the Alexandria database"}, "ground_state": {"method": "r²SCAN+rVV10", "program": "dft", "energy_above_hull_meV_per_atom": 77, "magnetic_order": "none"}, "notes_on_the_results": {"notes": ["Two bands meet at the conduction bottom, to within 5 meV.", "Two bands meet at the valence top, to within 5 meV."]}, "run_times": {"this_property": ["r²SCAN+rVV10 single point with band energies (8 atoms, 75 k-points, bands at 30 k-points): 14 s on 4 vCPUs (Intel Xeon).", "r²SCAN+rVV10 single point with band energies, 5 runs (8 atoms, 75 k-points): from 11 s (bands at 156 k-points) to 17 s (bands at 320 k-points) on 16 vCPUs (Intel Xeon), summing to 64 s.", "BoltzTraP2, band interpolation and Boltzmann transport (8 atoms, 7 bands, 651 irreducible k-points): 16 s on 4 vCPUs (AMD EPYC).", "Together these used 19 vCPU-minutes."]}}